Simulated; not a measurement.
{"formula": "LiHg3", "space_group": "P6_3/mmc", "property": "plasma frequency and Fermi velocity", "method": {"name": "r²SCAN", "program": "The DFT code and BoltzTraP2 26.3.1", "known_error": "In our tests on 28 metals, its plasma frequencies missed the measured ones by 13% in the median and were mostly too high, most of all in the magnets Fe and FeSn, at 1.7 and 2.6 times the measured."}, "notes": ["BoltzTraP2 interpolated the bands from 112 irreducible k-points. The sums over the Fermi surface are at 300 K, without spin–orbit coupling. The plasma frequency is Drude's, unscreened. All electrons are taken to have one mean free path λ, which isn't calculated. Correlations that make electrons heavier are left out."], "caution": "The crystal's structure or ground state is in some doubt; see the notes after the results.", "values": {"plasma_frequency_eV": 6.53, "rms_fermi_velocity_1e5_m_per_s": 11.2, "resistivity_times_mean_free_path_1e-16_ohm_m2": 13.5, "lowest_plasma_frequency_eV": 5.93, "highest_plasma_frequency_eV": 7.58, "resistivity_times_mean_free_path_along_best_axis_1e-16_ohm_m2": 10.4, "resistivity_times_mean_free_path_along_worst_axis_1e-16_ohm_m2": 16.0}, "structure": {"cell": {"a": 6.415, "c": 4.824}, "sites": [["Li", "2c", "1/3", "2/3", 0.25], ["Hg", "6h", 0.8285, 0.657, 0.25]], "relaxed_in": "r²SCAN", "starting_structure": "a calculated one from the Materials Project"}, "ground_state": {"method": "r²SCAN", "program": "dft", "energy_above_hull_meV_per_atom": 7, "magnetic_order": "none"}, "notes_on_the_results": {"notes": ["The plasma frequency is 5.93 eV in the ab plane and 7.58 along c, with a root mean square of 6.53. On their own k-mesh, these sums have 0.28 states per eV and atom at the Fermi level.", "The resistivity times λ is 16.0 × 10⁻¹⁶ Ω m² in the ab plane and 10.4 along c, with a harmonic mean of 13.5.", "The remaining notes are on the crystal's structure and ground state.", "Learned potentials relaxed some other structures of this formula and put them higher, and DFT didn't calculate them, so one may still be lower."]}, "run_times": {"this_property": ["r²SCAN single point with band energies, 2 runs (8 atoms, 288 k-points): 13 s (bands at 112 k-points) and 24 s (bands at 60 k-points) on 4 vCPUs (AMD EPYC).", "r²SCAN single point with band energies (8 atoms, 288 k-points, bands at 320 k-points): 19 s on 16 vCPUs (AMD EPYC).", "BoltzTraP2, band interpolation and Boltzmann transport, 2 runs (8 atoms, 8 bands): 12 s (60 irreducible k-points) and 12 s (112 irreducible k-points) on 4 vCPUs (AMD EPYC).", "Together these used 9.1 vCPU-minutes."]}}